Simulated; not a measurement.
{"formula": "LaCuTeSe", "space_group": "P2_1/c", "property": "spin–orbit splittings at the band edges", "method": {"name": "r²SCAN with spin–orbit coupling", "program": "dft", "known_error": "In our tests on 11 semiconductors with no atom heavier than tellurium, r²SCAN's split-off energies were typically 5% under the measured ones (in Carrier and Wei, arXiv:cond-mat/0403409), while its gaps are usually too narrow, and its spin splittings have had only one test against measurement (Sakano et al., arXiv:1205.3005)."}, "notes": ["The bands, and so the gap, were made self-consistent with spin–orbit coupling, with no atom moved.", "The crystal has an inversion, which with time reversal keeps every level twofold, so no band's spins are split.", "The remaining notes are on the crystal's structure and ground state.", "r²SCAN+rVV10 puts Cu's and Ag's filled d levels too high, so such a compound's gap is typically 0.6 to 1.1 eV too narrow, and can close.", "With spin–orbit coupling a gap in r²SCAN+rVV10 is usually too narrow, so it needn't be nearer the real one than the gap without."], "caution": "Some of these results are doubtful; see the notes after them.", "values": {"r²SCAN_gap_without_the_coupling_eV": 0.69, "r²SCAN_gap_with_the_coupling_eV": 0.53, "valence_top_at": "Γ", "conduction_bottom_at": "Γ", "valence_spin_splitting_meV": 0, "valence_spin_splitting_coefficient_α_eV_Å": 0, "conduction_spin_splitting_meV": 0, "conduction_spin_splitting_coefficient_α_eV_Å": 0}, "structure": {"cell": {"a": 6.645, "b": 7.897, "c": 7.573, "beta": 94.96}, "sites": [["La", "4e", 0.1582, 0.0353, 0.2842], ["Cu", "4e", 0.4453, 0.655, 0.4549], ["Te", "4e", 0.3801, 0.1059, 0.7234], ["Se", "4e", 0.0967, 0.7254, 0.5002]], "relaxed_in": "r²SCAN+rVV10", "starting_structure": "a calculated one from the Open Quantum Materials Database"}, "ground_state": {"method": "r²SCAN+rVV10", "program": "dft", "energy_above_hull_meV_per_atom": 0, "magnetic_order": "none"}, "notes_on_the_results": {"notes": ["Without the coupling, the valence edge at Γ has three levels within 414 meV. With it, the second pair of levels there lies 214 meV lower than the first, and the third 733 meV lower. The closest fit to one threefold level has a split-off energy of 519 meV. That doesn't count as a value, since levels so far apart may be unrelated, and fit by chance.", "Without the coupling, the conduction edge isn't a threefold level that lies clear of the other bands, so it gets no split-off energy."]}, "run_times": {"this_property": ["r²SCAN single point (16 atoms, 24 k-points): 19 s on 4 vCPUs (AMD EPYC).", "r²SCAN single point (16 atoms, 112 k-points): 15 s on 16 vCPUs (AMD EPYC).", "r²SCAN single point with band energies (16 atoms, 60 k-points, bands at 123 k-points): 25 s on 16 vCPUs (AMD EPYC).", "r²SCAN single point with band energies (16 atoms, 60 k-points, bands at 5 k-points): 32 s on 4 vCPUs (AMD EPYC).", "r²SCAN+SOC single point with band energies (16 atoms, 40 k-points, with a search for the band edges over many further k-points): 42 s on 16 vCPUs (AMD EPYC).", "Together these used 25 vCPU-minutes."]}}